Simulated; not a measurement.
{"material": "amorphous SiO₂/largely crystalline HfO₂ with an oxide layer of W", "family": "dipole layers between amorphous silica and largely crystalline hafnia", "design": {"dopant": "W", "codopant": null, "share": 50}, "added_cations_1e14_per_cm2": {"W": 7.26}, "method": "Learned potentials made this structure. NEP89 quenched the two films, and PET-MAD relaxed them, and then, with every mass set to 25 u, melted the middle of the stack at 5000 K, held it at 3200 K for 4.5 ps, cooled it to 1400 K in 9 ps and then to 100 K, and relaxed it. r²SCAN at 500 eV (PAW, Γ point, dipole correction) then relaxed it for up to 12 steps, towards 0.12 eV/Å. Atoms tagged 0 stayed where the potentials put them, and those tagged 2 moved as one body. The undoped stacks' and crystalline oxides' values were calculated beforehand in the DFT code, with the same PAW files. A threshold shift is the vacuum step of a blank, which is the same stack with a layer of HfO₂, less this stack's.", "check_against_measurements": "This method missed its check: for six elements, differences between mean shifts were 0.32 V off, where 0.25 was allowed and predicting no change gives 0.44. That supports a large change's direction, and not its size. The other quantities are unchecked. No measured shift was compared for W.", "limits": "There is no silicon channel, gate metal or fixed charge, and the layer was put at the interface by hand. The potentials have no explicit long-range electrostatics. PET-MAD's energies favour large dipoles more than r²SCAN's do, so it probably exaggerates differences between layers. The slab's free faces can set its gap. The melt's height is fixed by an assumed volume for each oxide, which the added thickness mostly repeats.", "note": "This is one small glass. Its step scatters from glass to glass by 0.6 to 1.2 V, depending on the layer, so only the mean of many is a prediction. A state's shares are as the DFT code divides it among the atoms, and another division would give other shares.", "zero_of_the_shifts": "The blank only adds HfO₂ to HfO₂, which should shift nothing, yet its vacuum step lies 0.26 ± 0.05 V from that of the stack with no layer, for an unknown cause. So the zero of these shifts is unsure by about that much, and those from the blank were mostly more negative than the measured ones. This layer's mean shift is negative from the blank and positive from the stack with no layer, so the calculation doesn't show which way it moves a threshold.", "threshold_shift_of_all_cells_V": {"mean": -0.239, "standard_error": 0.08, "cells": 127, "mean_from_the_stack_with_no_layer": 0.022}, "r2SCAN": {"vacuum_step_hafnia_less_silica_eV": -1.873, "slab_gap_eV": 3.036, "highest_filled_state_shares": {"O": 0.95, "Si": 0.0, "Hf": 0.04, "W": 0.0}, "lowest_empty_state_shares": {"O": 0.37, "Si": 0.0, "Hf": 0.03, "W": 0.6}, "threshold_shift_V": -0.023, "largest_force_left_eV_per_angstrom": 0.643, "dopants": {"W": {"effective_coordination_number": 4.35, "oxygen_bond_angstrom": 1.817, "share_of_its_oxygens_on_Si": 0.23, "share_of_its_oxygens_on_Hf": 0.35}}, "Si_O_Si_bridges": 44, "oxygens_on_one_Si": 8, "O_O_bonds": 0}, "structure_from_the_learned_potentials": {"cell_angstrom": [10.5, 10.5, 31.0], "elements": "O O O O Si Si O Si Si Si Si O O Si O O O O Si O O O Si O O O Si Si O Si Si Si Si O O O O Si O O O Si O Si O O O O Si O O O O O O Si Si O Si O O O O O Si O O O O Si O O Hf O O O O O O O O O O O O O O Hf O Hf O Hf O O Hf O O O O O Hf Hf O Hf O O O O O Hf O Hf Hf Hf O Hf O Hf O Hf O O O O O O Hf Hf Hf O Hf O O O Hf Hf Hf O O O O Hf Hf O O O O O W W O O O O O O W O O O O O O O O W O W W O W O W O O O", "tags": "11100110101111110100100100100100010101110111101110000011010011101010010111211112112221122211221212112121222222211222121212121112221211212112111211111111111111111111111111111111", "positions_angstrom": [[1.409, 2.922, 10.431], [5.633, 6.302, 21.381], [0.225, 6.605, 13.35], [1.158, 9.436, 7.431], [10.282, 9.322, 8.238], [7.992, 6.146, 11.907], [5.252, 0.879, 13.021], [3.871, 9.848, 6.746], [1.49, 6.937, 14.299], [7.702, 5.45, 6.697], [3.873, 0.212, 9.635], [4.428, 6.81, 11.212], [1.623, 3.075, 15.236], [8.017, 8.859, 13.094], [4.605, 8.802, 12.913], [9.963, 2.91, 12.942], [6.388, 6.367, 6.498], [0.363, 0.566, 11.566], [8.786, 3.986, 9.09], [4.925, 8.612, 6.576], [10.27, 4.592, 9.217], [4.45, 1.598, 9.067], [5.206, 7.167, 7.259], [9.442, 9.186, 12.452], [5.641, 7.363, 8.824], [8.546, 9.056, 5.658], [4.241, 7.243, 12.763], [4.771, 2.083, 7.554], [7.656, 3.997, 5.963], [1.191, 4.464, 9.94], [1.164, 9.407, 5.82], [3.706, 4.853, 8.154], [9.131, 0.048, 6.061], [4.834, 4.953, 9.346], [3.899, 6.18, 7.218], [8.439, 3.368, 10.562], [9.299, 10.493, 7.69], [8.531, 3.259, 12.202], [6.979, 9.676, 12.169], [5.182, 6.312, 13.757], [9.624, 7.906, 7.777], [0.042, 9.497, 11.338], [2.761, 7.008, 13.311], [6.397, 1.748, 13.791], [4.949, 10.042, 10.625], [0.422, 7.996, 5.412], [2.625, 0.588, 10.568], [6.846, 6.003, 10.782], [5.445, 6.295, 10.049], [3.931, 3.467, 7.322], [6.352, 2.299, 7.422], [4.395, 0.877, 6.511], [0.125, 0.099, 5.354], [2.744, 9.601, 5.561], [5.165, 8.729, 19.52], [1.612, 1.582, 11.322], [9.46, 7.758, 6.141], [1.04, 8.198, 11.441], [7.792, 2.586, 6.768], [8.871, 6.288, 5.921], [9.377, 6.543, 11.146], [7.556, 2.08, 12.703], [7.651, 7.292, 12.973], [8.246, 1.367, 5.778], [5.405, 9.994, 12.176], [8.867, 2.793, 7.979], [1.278, 5.511, 11.17], [2.251, 5.004, 8.853], [7.91, 5.144, 8.303], [0.383, 6.723, 11.745], [3.472, 9.816, 8.334], [10.149, 9.438, 9.797], [6.991, 9.678, 20.274], [3.977, 4.679, 16.151], [1.452, 9.52, 25.643], [2.969, 7.726, 19.852], [8.541, 4.172, 19.934], [4.225, 1.849, 16.15], [3.13, 6.11, 21.97], [6.695, 6.021, 25.646], [5.671, 9.415, 21.825], [9.782, 2.083, 15.625], [1.767, 7.769, 23.826], [9.51, 9.524, 25.593], [9.506, 6.029, 25.601], [6.916, 10.247, 17.82], [0.572, 2.318, 21.748], [5.547, 0.772, 25.215], [4.297, 4.279, 23.633], [8.139, 6.025, 24.124], [4.046, 10.306, 17.773], [4.351, 7.92, 21.479], [4.297, 0.772, 23.628], [7.022, 4.274, 23.83], [2.037, 4.605, 16.83], [7.022, 0.773, 23.83], [3.266, 4.307, 20.127], [4.253, 6.032, 25.591], [0.762, 4.24, 20.141], [0.817, 0.308, 14.629], [5.551, 4.273, 25.218], [4.308, 0.618, 21.541], [7.021, 7.774, 23.832], [4.553, 4.511, 21.587], [1.77, 0.772, 23.826], [9.549, 0.773, 23.64], [9.509, 2.523, 25.595], [6.696, 9.524, 25.646], [1.767, 4.276, 23.82], [2.885, 9.521, 24.11], [4.254, 9.524, 25.583], [9.783, 0.712, 21.483], [9.543, 7.911, 21.526], [0.304, 0.771, 25.221], [9.548, 4.276, 23.641], [5.546, 7.773, 25.219], [0.189, 9.472, 21.146], [0.305, 4.272, 25.222], [8.394, 5.881, 21.965], [0.302, 7.77, 25.224], [8.427, 0.63, 19.986], [1.451, 6.018, 25.644], [8.288, 9.612, 22.027], [1.452, 2.525, 25.637], [3.116, 9.529, 21.995], [3.41, 2.526, 21.968], [7.336, 2.424, 19.834], [2.887, 6.023, 24.113], [8.137, 9.523, 24.122], [4.254, 2.524, 25.582], [1.926, 5.904, 20.156], [6.696, 2.523, 25.642], [5.61, 2.424, 18.444], [8.364, 2.289, 17.972], [8.139, 2.523, 24.121], [9.774, 4.164, 21.507], [2.886, 2.525, 24.108], [5.868, 3.226, 14.2], [8.443, 2.509, 21.88], [9.549, 7.77, 23.64], [0.308, 6.41, 21.225], [1.988, 2.61, 20.266], [7.275, 5.781, 20.182], [4.296, 7.772, 23.63], [0.251, 1.774, 19.248], [6.946, 1.073, 15.156], [9.746, 9.199, 16.709], [1.927, 5.936, 18.203], [10.083, 2.202, 17.555], [4.795, 4.658, 14.553], [6.186, 3.915, 20.683], [5.244, 9.586, 15.607], [1.944, 2.003, 12.85], [4.31, 7.506, 17.126], [3.506, 4.264, 13.521], [1.921, 8.871, 17.598], [4.102, 1.701, 17.85], [6.024, 1.055, 20.616], [8.264, 5.895, 18.052], [7.074, 7.968, 16.621], [1.346, 8.384, 15.007], [3.285, 1.069, 19.828], [8.112, 4.741, 12.707], [7.984, 7.81, 20.142], [0.9, 0.804, 17.087], [6.79, 6.31, 17.207], [2.67, 2.871, 18.079], [3.687, 8.576, 18.301], [0.609, 2.082, 14.234], [8.001, 9.274, 14.635], [6.846, 9.88, 16.058], [6.509, 5.223, 15.842], [0.829, 9.638, 16.289], [0.16, 3.853, 17.424], [5.79, 6.0, 18.686], [1.543, 5.827, 15.417]]}, "structure_after_r2SCAN": {"cell_angstrom": [10.5, 10.5, 31.0], "elements": "O O O O Si Si O Si Si Si Si O O Si O O O O Si O O O Si O O O Si Si O Si Si Si Si O O O O Si O O O Si O Si O O O O Si O O O O O O Si Si O Si O O O O O Si O O O O Si O O Hf O O O O O O O O O O O O O O Hf O Hf O Hf O O Hf O O O O O Hf Hf O Hf O O O O O Hf O Hf Hf Hf O Hf O Hf O Hf O O O O O O Hf Hf Hf O Hf O O O Hf Hf Hf O O O O Hf Hf O O O O O W W O O O O O O W O O O O O O O O W O W W O W O W O O O", "tags": "11100110101111110100100100100100010101110111101110000011010011101010010111211112112221122211221212112121222222211222121212121112221211212112111211111111111111111111111111111111", "positions_angstrom": [[1.426, 2.912, 10.361], [5.305, 6.593, 21.229], [0.297, 6.65, 13.299], [1.158, 9.436, 7.431], [10.282, 9.322, 8.238], [7.976, 6.205, 11.907], [5.442, 0.856, 12.933], [3.871, 9.848, 6.746], [1.517, 7.173, 14.222], [7.702, 5.45, 6.697], [3.866, 0.215, 9.622], [4.402, 6.838, 11.204], [1.589, 3.37, 15.137], [8.027, 8.945, 12.961], [4.873, 8.821, 12.873], [10.036, 3.138, 12.808], [6.388, 6.367, 6.498], [0.387, 0.591, 11.575], [8.786, 3.986, 9.09], [4.925, 8.612, 6.576], [10.266, 4.584, 9.228], [4.45, 1.598, 9.067], [5.206, 7.167, 7.259], [9.532, 9.205, 12.504], [5.641, 7.363, 8.824], [8.546, 9.056, 5.658], [4.304, 7.339, 12.742], [4.771, 2.083, 7.554], [7.656, 3.997, 5.963], [1.196, 4.466, 9.932], [1.164, 9.407, 5.82], [3.706, 4.853, 8.154], [9.131, 0.048, 6.061], [4.827, 4.959, 9.356], [3.899, 6.18, 7.218], [8.397, 3.41, 10.565], [9.299, 10.493, 7.69], [8.523, 3.354, 12.197], [7.118, 9.645, 11.827], [5.182, 6.367, 13.744], [9.624, 7.906, 7.777], [0.063, 9.524, 11.32], [2.814, 7.356, 13.294], [6.434, 1.819, 13.779], [4.951, 10.028, 10.57], [0.422, 7.996, 5.412], [2.633, 0.583, 10.573], [6.828, 6.057, 10.791], [5.425, 6.314, 10.051], [3.931, 3.467, 7.322], [6.352, 2.299, 7.422], [4.395, 0.877, 6.511], [0.125, 0.099, 5.354], [2.744, 9.601, 5.561], [4.877, 8.974, 19.434], [1.627, 1.604, 11.294], [9.46, 7.758, 6.141], [1.046, 8.212, 11.351], [7.792, 2.586, 6.768], [8.871, 6.288, 5.921], [9.373, 6.545, 11.147], [7.694, 2.124, 12.804], [7.694, 7.363, 12.982], [8.246, 1.367, 5.778], [5.571, 10.005, 12.046], [8.867, 2.793, 7.979], [1.28, 5.506, 11.166], [2.251, 5.004, 8.853], [7.91, 5.144, 8.303], [0.395, 6.744, 11.695], [3.472, 9.816, 8.334], [10.119, 9.493, 9.794], [6.761, 9.962, 20.086], [4.004, 4.816, 16.168], [1.205, 9.837, 25.533], [2.643, 8.034, 19.788], [8.263, 4.574, 19.799], [4.065, 2.074, 16.01], [2.845, 6.396, 21.864], [6.448, 6.339, 25.536], [5.425, 9.698, 21.676], [9.72, 2.345, 15.446], [1.52, 8.087, 23.716], [9.263, 9.842, 25.483], [9.26, 6.346, 25.49], [6.773, 10.251, 17.798], [0.338, 2.597, 21.63], [5.3, 1.09, 25.104], [4.05, 4.597, 23.523], [7.892, 6.343, 24.014], [3.794, 10.54, 17.639], [4.047, 8.246, 21.364], [4.05, 1.09, 23.518], [6.776, 4.592, 23.72], [2.003, 4.864, 16.772], [6.775, 1.091, 23.72], [3.008, 4.606, 19.987], [4.006, 6.349, 25.481], [0.51, 4.516, 20.032], [0.803, 0.547, 14.56], [5.304, 4.591, 25.107], [4.113, 0.915, 21.432], [6.774, 8.091, 23.722], [4.252, 4.772, 21.476], [1.523, 1.09, 23.716], [9.302, 1.091, 23.53], [9.262, 2.841, 25.484], [6.449, 9.841, 25.536], [1.521, 4.593, 23.71], [2.638, 9.839, 24.0], [4.007, 9.842, 25.473], [9.532, 1.014, 21.359], [9.296, 8.226, 21.412], [0.058, 1.089, 25.111], [9.301, 4.593, 23.531], [5.3, 8.09, 25.108], [-0.055, 9.774, 21.034], [0.058, 4.59, 25.111], [8.132, 6.208, 21.907], [0.055, 8.088, 25.114], [8.202, 0.948, 19.845], [1.204, 6.336, 25.534], [8.04, 9.914, 21.898], [1.205, 2.843, 25.527], [2.87, 9.86, 21.893], [3.172, 2.84, 21.857], [7.115, 2.746, 19.708], [2.641, 6.341, 24.002], [7.89, 9.841, 24.012], [4.007, 2.842, 25.472], [1.65, 6.182, 20.048], [6.449, 2.841, 25.531], [5.426, 2.616, 18.318], [8.19, 2.639, 17.838], [7.892, 2.841, 24.01], [9.519, 4.505, 21.374], [2.639, 2.842, 23.998], [5.726, 3.256, 13.989], [8.199, 2.835, 21.73], [9.303, 8.088, 23.53], [0.01, 6.671, 21.121], [1.754, 2.883, 20.142], [6.952, 6.111, 20.188], [4.05, 8.089, 23.52], [0.057, 2.075, 19.117], [6.872, 1.266, 15.245], [9.463, 9.539, 16.466], [1.737, 6.215, 18.106], [9.907, 2.469, 17.41], [4.764, 4.728, 14.539], [5.913, 4.19, 20.618], [5.15, 9.774, 15.569], [1.965, 2.123, 12.791], [4.05, 7.746, 17.083], [3.423, 4.465, 13.539], [1.634, 9.118, 17.487], [3.904, 1.922, 17.703], [5.835, 1.333, 20.505], [8.733, 6.066, 17.366], [7.047, 8.061, 16.291], [1.128, 8.596, 14.899], [3.103, 1.352, 19.732], [8.033, 4.802, 12.718], [7.768, 8.068, 20.0], [0.68, 1.028, 17.011], [7.12, 6.366, 16.846], [2.512, 3.11, 17.975], [3.393, 8.821, 18.214], [0.62, 2.338, 14.144], [7.75, 9.569, 14.384], [6.76, 9.999, 15.99], [6.642, 5.179, 15.609], [0.594, 9.89, 16.134], [0.098, 4.071, 17.258], [6.098, 6.182, 18.35], [1.716, 6.108, 15.357]]}, "run_times": ["melt and quench of 2 cells with the learned potential PET-MAD, 64 runs (176 atoms): 2,266 to 5,828 s each on 4 vCPUs (AMD EPYC, Intel Xeon).", "r²SCAN relaxation, 126 runs (176 atoms): 113 to 816 s each on 16 vCPUs (AMD EPYC, Intel Xeon).", "HSE06 single point, 4 runs (176 atoms): 574 to 992 s each on 16 vCPUs (AMD EPYC, Intel Xeon).", "r²SCAN relaxation (176 atoms): 554 s on 16 vCPUs (AMD EPYC)."]}